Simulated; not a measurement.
{"formula": "C26H20N2O2S4", "space_group": "P-1", "property": "spin–orbit splittings at the band edges", "method": {"name": "r²SCAN with spin–orbit coupling", "program": "dft", "known_error": "In our tests on 11 semiconductors with no atom heavier than tellurium, r²SCAN's split-off energies were typically 5% under the measured ones (in Carrier and Wei, arXiv:cond-mat/0403409), while its gaps are usually too narrow, and its spin splittings have had only one test against measurement (Sakano et al., arXiv:1205.3005)."}, "notes": ["The bands, and so the gap, were made self-consistent with spin–orbit coupling, with no atom moved.", "The crystal has an inversion, which with time reversal keeps every level twofold, so no band's spins are split.", "Coordinates of k are in the reciprocal axes of the conventional cell."], "caution": "The crystal's structure or ground state is in some doubt; see the notes after the results.", "structure": {"cell": {"a": 7.132, "b": 7.557, "c": 10.923, "alpha": 104.39, "beta": 101.98, "gamma": 89.82}, "sites": [["C", "2i", 0.0039, 0.4631, 0.4375], ["C", "2i", 0.0699, 0.3518, 0.2173], ["C", "2i", 0.0788, 0.0579, 0.5397], ["C", "2i", 0.0795, 0.1374, 0.6724], ["C", "2i", 0.0799, 0.9032, 0.2767], ["C", "2i", 0.1528, 0.6561, 0.6546], ["C", "2i", 0.2307, 0.0153, 0.3528], ["C", "2i", 0.2349, 0.8338, 0.8849], ["C", "2i", 0.2356, 0.0956, 0.4866], ["C", "2i", 0.2355, 0.2542, 0.7481], ["C", "2i", 0.3455, 0.7326, 0.9787], ["C", "2i", 0.3881, 0.2906, 0.6952], ["C", "2i", 0.3889, 0.2122, 0.5661], ["H", "2i", 0.0773, 0.8421, 0.1752], ["H", "2i", 0.1472, 0.9361, 0.9324], ["H", "2i", 0.2353, 0.317, 0.8489], ["H", "2i", 0.2485, 0.6591, 0.0163], ["H", "2i", 0.331, 0.9006, 0.8425], ["H", "2i", 0.3511, 0.0464, 0.3138], ["H", "2i", 0.4395, 0.6363, 0.9323], ["H", "2i", 0.4349, 0.8311, 0.0604], ["H", "2i", 0.5076, 0.3818, 0.7554], ["H", "2i", 0.5074, 0.2406, 0.5247], ["O", "2i", 0.3008, 0.702, 0.6295], ["N", "2i", 0.1055, 0.7109, 0.7754], ["S", "2i", 0.1672, 0.3063, 0.0898], ["S", "2i", 0.1914, 0.4909, 0.3654]], "relaxed_in": "r²SCAN+rVV10", "starting_structure": "a measured one from the Crystallography Open Database"}, "values": {"r²SCAN_gap_without_the_coupling_eV": 1.0, "r²SCAN_gap_with_the_coupling_eV": 1.0, "valence_top_at": "zone-boundary point k = (0, 0.5, 0)", "conduction_bottom_at": "zone-boundary point k = (0.5, −0.5, 0)", "valence_spin_splitting_meV": 0, "valence_spin_splitting_coefficient_α_eV_Å": 0, "conduction_spin_splitting_meV": 0, "conduction_spin_splitting_coefficient_α_eV_Å": 0}, "ground_state": {"method": "r²SCAN+rVV10", "program": "dft", "energy_above_hull_meV_per_atom": 167, "magnetic_order": "none"}, "notes_on_the_results": {"notes": ["Without the coupling, neither edge is a threefold level that lies clear of the other bands, so no split-off energy is given.", "The remaining notes are on the crystal's structure and ground state.", "Its volume ends 6% smaller than in the measured structure from which it began. The calculation leaves out thermal and zero-point expansion.", "In our tests on crystals of molecules, so narrow a gap in r²SCAN+rVV10 was typically 25 to 40% narrower than HSE06's, which may itself be too narrow."]}, "run_times": {"this_property": ["r²SCAN single point, 2 runs (54 atoms): 11 s (18 k-points) and 24 s (80 k-points) on 16 vCPUs (Intel Xeon).", "r²SCAN single point with band energies, 3 runs (54 atoms, 18 k-points): from 14 s (bands at 15 k-points) to 50 s (bands at 108 k-points) on 16 vCPUs (Intel Xeon), summing to 94 s.", "r²SCAN+SOC single point with band energies (54 atoms, 18 k-points, with a search for the band edges over many further k-points): 27 s on 16 vCPUs (Intel Xeon).", "Together these used 42 vCPU-minutes."]}}